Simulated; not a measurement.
{"formula": "Li3SmTe3", "space_group": "R-3", "property": "Bader charges", "method": {"name": "r²SCAN+rVV10, with Bader's analysis of the density", "program": "our DFT code", "known_error": "In our tests on ten compounds of lanthanides with 4f in the core, our DFT code's charge on the lanthanide was 0.03 to 0.08 e higher than VASP's, and no other element's differed by more."}, "notes": ["A Bader charge is not an oxidation state: in a salt it's usually smaller, and in an alloy it also counts how the atoms share the space.", "Our own script averages the atoms' charges, and gives any maximum of the density on a bond between two like atoms of a non-metal or metalloid to those atoms.", "The values leave out spin–orbit coupling.", "The remaining notes are on the crystal's structure and ground state.", "Sm is calculated as trivalent, with its 4f electrons held in the core, so their moment and levels are left out. Its PAW file is pslibrary's, regenerated with an added f projector that was set by agreement with VASP.", "Sm's empty 4f level may really lie below the conduction band, and narrow the gap.", "The gap in r²SCAN+rVV10 is usually too narrow, unless a real 4f level lies inside it.", "With spin–orbit coupling a gap in r²SCAN+rVV10 is usually too narrow, so it needn't be nearer the real one than the gap without.", "The ground state's values with spin–orbit coupling are our DFT code's without it, plus the changes that VASP finds in r²SCAN, since our DFT code can't add it with our PAW files that hold 4f electrons in the core."], "caution": "The crystal's structure or ground state is in some doubt; see the notes after the results.", "values": {"mean_charges_e": {"Li": 0.88, "Sm": 1.78, "Te": -1.47}, "mean_basin_volumes_Å3": {"Li": 4.0, "Sm": 20.0, "Te": 54.3}}, "structure": {"cell": {"a": 7.886, "c": 21.853}, "sites": [["Li", "18f", 0.0059, 0.317, 0.1221], ["Sm", "6c", 0, 0, 0.3342], ["Te", "18f", 0.0031, 0.3525, 0.9176]], "relaxed_in": "r²SCAN+rVV10", "starting_structure": "a calculated one from the Alexandria database"}, "ground_state": {"method": "r²SCAN+rVV10", "program": "our DFT code", "energy_above_hull_meV_per_atom": 27, "magnetic_order_without_4f_moments": "none"}, "notes_on_the_results": {"notes": ["The remaining notes are on the crystal's structure and ground state.", "The ground state's band edges weren't searched for again with spin–orbit coupling, so its gap with that may be too wide."]}, "run_times": {"this_property": ["Our DFT code, r²SCAN+rVV10 single point with Bader charges (14 atoms, 100 k-points): 13 s on 16 vCPUs (Intel Xeon)."]}}